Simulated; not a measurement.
{"formula": "SmZrF7", "space_group": "P2_1/c", "property": "lattice thermal conductivity", "of": {"temperature_K": 300}, "method": {"name": "the phonons' Boltzmann equation with three-phonon, four-phonon and isotope scattering, and wave-like tunnelling between branches, on forces from r²SCAN", "program": "Our DFT code, phono3py 4.13 and FourPhonon 1.3, with our own scripts for the force constants", "known_error": "In our test of r²SCAN near 300 K on 7 crystals with such strongly damped phonons, it was typically a factor of 1.4 from the measured value, and mostly too low."}, "notes": ["The crystal is taken as perfectly ordered, and any mixing of its elements on one kind of site, as in a solid solution, would usually lower the conductivity, and greatly if their masses differ widely.", "The conductivity is a mean over directions, for the perfect lattice as it is at 0 K, whether or not that survives to this temperature.", "The force constants were fitted to the forces in 70 randomly displaced supercells, with Born charges found by perturbation theory in our DFT code with r²SCAN.", "The strongest bonds set the cubic forces' share, which says little of a loosely held atom.", "The carriers' medians are weighted by the heat that each mode carries, and that of the free path needn't be the product of the other two. These medians follow whichever modes still carry the heat, so more scattering can raise them.", "Branches are counted from the lowest at each wavevector.", "The phonons' mesh has 135 wavevectors, and a listed mode's share of the heat is that of all its equivalent wavevectors together. The modes nearest Γ also stand for the longer waves that the mesh misses, so their shares, and those of the lowest frequencies, depend on the mesh.", "Tunnelling between branches is in the conductivity, and is left out of the shares of the heat and of the medians.", "The 4f levels of Sm, which scatter phonons and hold heat in a real crystal, are left out.", "An element's sites are numbered in the order in which the structure lists them.", "Wavevectors q are in the reciprocal axes of the conventional cell.", "Our tests of these vibrations against measurement had no crystal with a partly filled 4f shell in the core.", "The remaining notes are on the crystal's structure and ground state.", "Sm is calculated as trivalent, with its 4f electrons held in the core, so their moment and levels are left out. Its PAW file is pslibrary's, regenerated with an added f projector that was set by agreement with VASP.", "Sm's empty 4f level may really lie below the conduction band, and narrow the gap.", "The gap in r²SCAN is usually too narrow, unless a real 4f level lies inside it."], "caution": "Some of these results are doubtful; see the notes after them.", "values": {"conductivity_W_per_m_K": 1.7, "conductivity_by_axis_W_per_m_K": {"a": 1.6, "b": 1.8, "c": 1.8}, "isotopically_pure_conductivity_W_per_m_K": 1.7, "conductivity_in_100_nm_grains_W_per_m_K": 1.5, "conductivity_by_axis_within_one_100_nm_grain_W_per_m_K": {"a": 1.4, "b": 1.5, "c": 1.5}, "frequency_below_which_heat_is_carried_in_100_nm_grains_cm-1": {"50%": 42, "90%": 137}, "percent_of_heat_by_the_lowest_three_branches_in_100_nm_grains": 75, "lattice_thermal_diffusivity_mm2_per_s": 0.78, "isochoric_heat_capacity_MJ_per_m3_K": 2.24, "heat_carriers": {"median_free_path_nm": 17, "median_speed_km_per_s": 2.7, "median_lifetime_ps": 6.5, "percent_of_heat_capacity_that_carries_half_the_heat": 0.46}, "frequency_below_which_heat_is_carried_cm-1": {"50%": 38, "90%": 115}, "percent_of_heat_by_frequency_cm-1": {"0 to 20": 8, "20 to 40": 47, "40 to 60": 26, "60 to 80": 4, "80 to 100": 3, "100 to 120": 2, "120 to 140": 2, "140 to 160": 1, "160 to 180": 1, "180 to 200": 1, "over 200": 4}, "percent_of_heat_by_branch": {"1": 40, "2": 27, "3": 12, "4": 1, "5": 1, "6": 1, "7 to 108": 17}, "modes_that_carry_the_most_heat": [{"branch": 1, "at": "q = (1/5, 1/9, −1/3)", "equivalent_wavevectors": 4, "frequency_cm-1": 23, "speed_km_per_s": 3.5, "lifetime_ps": 16, "percent_of_heat": 6.3}, {"branch": 2, "at": "q = (1/5, 1/9, 0)", "equivalent_wavevectors": 4, "frequency_cm-1": 32, "speed_km_per_s": 3.8, "lifetime_ps": 9.4, "percent_of_heat": 3.7}, {"branch": 1, "at": "q = (1/5, 1/9, 0)", "equivalent_wavevectors": 4, "frequency_cm-1": 27, "speed_km_per_s": 3.4, "lifetime_ps": 12, "percent_of_heat": 3.7}, {"branch": 1, "at": "q = (0, 1/9, 1/3)", "equivalent_wavevectors": 4, "frequency_cm-1": 25, "speed_km_per_s": 2.9, "lifetime_ps": 14, "percent_of_heat": 3.7}, {"branch": 1, "at": "q = (0, 1/9, 0)", "equivalent_wavevectors": 2, "frequency_cm-1": 15, "speed_km_per_s": 2.4, "lifetime_ps": 47, "percent_of_heat": 3.3}, {"branch": 1, "at": "q = (1/5, 0, −1/3)", "equivalent_wavevectors": 2, "frequency_cm-1": 23, "speed_km_per_s": 3.1, "lifetime_ps": 17, "percent_of_heat": 3.3}, {"branch": 2, "at": "q = (0, 1/9, 1/3)", "equivalent_wavevectors": 4, "frequency_cm-1": 38, "speed_km_per_s": 3.9, "lifetime_ps": 7.0, "percent_of_heat": 3.2}, {"branch": 2, "at": "q = (1/5, 1/9, −1/3)", "equivalent_wavevectors": 4, "frequency_cm-1": 27, "speed_km_per_s": 2.7, "lifetime_ps": 13, "percent_of_heat": 2.9}], "heat_capacity_weighted_anharmonic_linewidth_percent_of_frequency": 4.3, "cubic_forces_at_classical_thermal_displacements_percent_of_harmonic": 19, "four_phonon_percent_of_heat_carrying_phonons_scattering": 15, "tunnelling_percent_of_conductivity": 32}, "structure": {"cell": {"a": 9.145, "b": 5.727, "c": 12.311, "beta": 117.97}, "sites": [["Sm", "4e", 0.1862, 0.2423, 0.2663], ["Zr", "4e", 0.2731, 0.7451, 0.0441], ["F", "4e", 0.0253, 0.7391, 0.9428], ["F", "4e", 0.0339, 0.587, 0.733], ["F", "4e", 0.2554, 0.5418, 0.172], ["F", "4e", 0.2689, 0.02, 0.1444], ["F", "4e", 0.28, 0.0474, 0.4541], ["F", "4e", 0.2861, 0.5414, 0.4194], ["F", "4e", 0.4785, 0.2318, 0.3612]], "relaxed_in": "r²SCAN", "starting_structure": "a calculated one from the Materials Project"}, "ground_state": {"method": "r²SCAN", "program": "our DFT code", "energy_above_hull_meV_per_atom": 21, "magnetic_order_without_4f_moments": "none"}, "notes_on_the_results": {"notes": ["The conductivity would be 13% higher without four-phonon scattering, and unchanged in the relaxation-time approximation.", "Our own correction for the longest sound waves, which phono3py's mesh samples poorly, gives 13% of the conductivity.", "The grains' walls are taken to scatter every phonon. The conductivity in grains includes 0.56 W/(m K) of tunnelling, which was calculated again with the walls' scattering added to the modes' widths. The values by axis within one grain include tunnelling.", "Tunnelling isn't calculated again for the mean values without four-phonon scattering and with one isotope of each element, but is held at 0.55 W/(m K).", "By the fitted force constants, the lowest optical mode at Γ is 53 cm⁻¹, with 75% of its kinetic energy on F (27% on F5 and 19% on F6) and 20% on Sm; and the lowest mode of the waves that double the cell, at q = (1/2, 0, 0), is 33 cm⁻¹, moving the atoms mostly along b, with 43% of its kinetic energy on Sm, 33% on F and 24% on Zr. Under 40 cm⁻¹ the fit can be off by tens of cm⁻¹, and can hide a weak instability. A mode can be low because its atoms are heavy, so these shares needn't show which atom is held most loosely.", "At 300 K its phonons are strongly damped. Heat then also shifts their frequencies, which is left out, and can change the value by a third or more.", "A separate calculation of its harmonic spectrum, by frozen waves, found no imaginary mode at its own wavevectors."]}, "run_times": {"this_property": ["Drawing of randomly displaced supercells: 3 s on 4 vCPUs (AMD EPYC).", "Our DFT code, r²SCAN single point, 74 runs: from 12 s (108 atoms, 2 k-points) to 2.1 min (180 atoms, 4 k-points) on 16 vCPUs, summing to 43 min.", "Our DFT code, r²SCAN DFPT permittivity and Born charges with their ground state (36 atoms, 24 k-points): 7.3 min on 16 vCPUs (Intel Xeon).", "phono3py and FourPhonon, phonon Boltzmann transport with three-phonon scattering and randomly sampled four-phonon processes, after a fit of force constants to given forces (36 atoms, 135 three-phonon q-points): 15 min on 16 vCPUs (AMD EPYC).", "Together these used 17 vCPU-hours."]}}